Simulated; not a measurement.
{"material": "amorphous SiO₂/largely crystalline HfO₂ with an oxide layer of 75% Ti and 25% Ge", "family": "dipole layers between amorphous silica and largely crystalline hafnia", "design": {"dopant": "Ti", "codopant": "Ge", "share": 25}, "added_cations_1e14_per_cm2": {"Ge": 1.81, "Ti": 5.44}, "method": "Learned potentials made this structure. NEP89 quenched the two films, and PET-MAD relaxed them, and then, with every mass set to 25 u, melted the middle of the stack at 5000 K, held it at 3200 K for 4.5 ps, cooled it to 1400 K in 9 ps and then to 100 K, and relaxed it. r²SCAN at 500 eV (PAW, Γ point, dipole correction) then relaxed it for up to 12 steps, towards 0.12 eV/Å. Atoms tagged 0 stayed where the potentials put them, and those tagged 2 moved as one body. The undoped stacks' and crystalline oxides' values were calculated beforehand in the DFT code, with the same PAW files. A threshold shift is the vacuum step of a blank, which is the same stack with a layer of HfO₂, less this stack's.", "check_against_measurements": "This method missed its check: for six elements, differences between mean shifts were 0.32 V off, where 0.25 was allowed and predicting no change gives 0.44. That supports a large change's direction, and not its size. The other quantities are unchecked. No measured shift was compared for Ge. Measured with Ti alone, in other stacks: about +0.25 V for 1 nm of its oxide (Maeng et al., Applied Physics Letters 96, 082905, 2010).", "limits": "There is no silicon channel, gate metal or fixed charge, and the layer was put at the interface by hand. The potentials have no explicit long-range electrostatics. PET-MAD's energies favour large dipoles more than r²SCAN's do, so it probably exaggerates differences between layers. The slab's free faces can set its gap. The melt's height is fixed by an assumed volume for each oxide, which the added thickness mostly repeats.", "note": "This is one small glass. Its step scatters from glass to glass by 0.6 to 1.2 V, depending on the layer, so only the mean of many is a prediction. A state's shares are as the DFT code divides it among the atoms, and another division would give other shares.", "zero_of_the_shifts": "The blank only adds HfO₂ to HfO₂, which should shift nothing, yet its vacuum step lies 0.26 ± 0.05 V from that of the stack with no layer, for an unknown cause. So the zero of these shifts is unsure by about that much, and those from the blank were mostly more negative than the measured ones. This layer's mean shift is negative from the blank and positive from the stack with no layer, so the calculation doesn't show which way it moves a threshold.", "threshold_shift_of_all_cells_V": {"mean": -0.078, "standard_error": 0.054, "cells": 124, "mean_from_the_stack_with_no_layer": 0.187}, "r2SCAN": {"vacuum_step_hafnia_less_silica_eV": -2.452, "slab_gap_eV": 3.041, "highest_filled_state_shares": {"O": 0.93, "Si": 0.01, "Hf": 0.01, "Ti": 0.05, "Ge": 0.0}, "lowest_empty_state_shares": {"O": 0.22, "Si": 0.0, "Hf": 0.04, "Ti": 0.73, "Ge": 0.01}, "threshold_shift_V": 0.612, "largest_force_left_eV_per_angstrom": 0.105, "dopants": {"Ge": {"effective_coordination_number": 3.97, "oxygen_bond_angstrom": 1.744, "share_of_its_oxygens_on_Si": 0.5, "share_of_its_oxygens_on_Hf": 0.25}, "Ti": {"effective_coordination_number": 4.2, "oxygen_bond_angstrom": 1.863, "share_of_its_oxygens_on_Si": 0.3, "share_of_its_oxygens_on_Hf": 0.48}}, "Si_O_Si_bridges": 42, "oxygens_on_one_Si": 12, "O_O_bonds": 0}, "structure_from_the_learned_potentials": {"cell_angstrom": [10.5, 10.5, 29.0], "elements": "O Si O Si O O Si Si O Si O Si O O O O Si O O O O Si Si O O O Si O O O O O Si O O O O Si O O O O Si O O Si Si Si O O O Si O O Si O O O O O O Si Si O O O O O Si Si Si Si O Hf O O Hf O O O Hf Hf O O O Hf O Hf O Hf O O Hf O O O O Hf O O O O O Hf Hf O O Hf Hf O O Hf Hf O Hf O O Hf O O O O O O O O Hf O Hf O Hf O O O O O O Hf O O O Hf Hf Hf O O Ti O Ti O O O Ti O O O Ge O Ge Ti Ti O O O Ti O O O", "tags": "001110000111110001010111100110010101011101101011111100110110000000000011112222222112121111212222121111112121222222222121111222211122121211112111111111111111111111111111", "positions_angstrom": [[10.264, 2.8, 5.411], [2.263, 7.018, 6.956], [0.753, 4.187, 16.385], [7.957, 2.368, 10.741], [3.672, 8.65, 10.49], [3.798, 2.827, 8.2], [10.419, 5.594, 7.451], [8.931, 3.667, 5.92], [3.517, 6.931, 5.952], [4.751, 9.054, 11.658], [4.387, 1.169, 10.061], [3.947, 2.706, 9.79], [7.747, 5.87, 15.253], [4.557, 10.381, 12.561], [2.628, 7.058, 8.536], [5.298, 7.05, 7.776], [6.586, 6.3, 8.368], [0.133, 9.785, 13.454], [7.691, 7.498, 8.433], [8.847, 6.46, 10.544], [1.378, 5.684, 6.772], [0.891, 0.448, 12.662], [7.917, 7.468, 15.502], [9.309, 2.267, 9.854], [0.891, 0.091, 11.051], [4.754, 1.205, 6.259], [3.985, 2.627, 6.596], [6.887, 1.504, 9.914], [2.312, 0.58, 13.44], [5.816, 10.239, 8.23], [1.142, 0.468, 6.041], [0.637, 9.422, 16.201], [9.658, 3.0, 8.481], [1.967, 7.774, 13.474], [2.437, 2.69, 6.048], [2.729, 3.374, 10.713], [10.167, 6.987, 8.227], [7.564, 5.554, 11.013], [4.935, 3.937, 10.272], [8.053, 1.747, 12.233], [7.506, 3.908, 5.134], [1.195, 8.064, 10.423], [5.785, 0.342, 9.74], [3.308, 9.922, 7.351], [6.093, 4.127, 14.313], [5.055, 7.336, 6.189], [0.534, 9.474, 9.932], [9.056, 7.511, 9.305], [6.394, 5.971, 9.951], [7.746, 3.962, 10.816], [9.462, 9.012, 9.783], [3.73, 4.654, 11.155], [1.452, 8.335, 6.447], [1.031, 9.946, 8.448], [2.647, 7.469, 10.081], [6.007, 9.579, 10.737], [5.306, 8.948, 5.965], [2.961, 6.088, 10.889], [4.327, 5.058, 12.598], [5.923, 6.235, 5.323], [10.247, 4.506, 8.633], [1.723, 9.815, 7.026], [6.281, 4.722, 5.895], [6.855, 5.044, 7.384], [4.933, 3.802, 5.967], [8.547, 2.899, 7.303], [9.44, 5.187, 6.23], [0.447, 2.175, 7.896], [0.943, 2.064, 6.326], [4.836, 10.209, 6.924], [3.872, 0.927, 13.55], [7.461, 4.911, 13.966], [7.463, 2.91, 16.586], [0.704, 9.481, 18.132], [0.594, 6.351, 23.803], [0.589, 8.793, 23.865], [9.344, 2.405, 23.442], [2.34, 6.4, 21.844], [4.089, 6.35, 23.801], [2.341, 1.153, 21.86], [2.34, 7.646, 23.433], [4.039, 3.747, 18.109], [4.744, 7.792, 12.656], [9.34, 9.125, 22.051], [5.868, 4.816, 18.224], [5.843, 2.405, 23.442], [4.045, 10.487, 20.253], [5.776, 1.238, 19.731], [7.36, 7.704, 19.673], [2.505, 6.444, 19.742], [5.837, 6.404, 21.844], [4.298, 9.39, 16.579], [0.593, 4.988, 22.326], [2.341, 3.871, 22.045], [7.592, 8.793, 23.866], [0.591, 3.55, 23.861], [7.726, 0.012, 20.197], [9.341, 7.649, 23.435], [5.137, 1.88, 17.703], [5.836, 10.028, 18.517], [2.094, 8.046, 18.609], [7.274, 0.172, 16.604], [4.175, 2.506, 19.894], [9.156, 6.574, 19.754], [4.091, 10.24, 22.342], [0.568, 0.079, 20.121], [9.344, 6.401, 21.848], [0.612, 4.026, 18.345], [7.592, 10.241, 22.345], [5.842, 3.876, 22.047], [7.592, 1.108, 23.819], [2.342, 2.403, 23.443], [0.591, 10.24, 22.343], [9.345, 3.871, 22.043], [7.594, 4.987, 22.324], [0.594, 1.106, 23.819], [4.089, 8.791, 23.863], [9.421, 1.416, 19.775], [4.092, 1.105, 23.818], [7.462, 2.458, 19.56], [0.548, 2.658, 20.038], [9.372, 0.195, 18.054], [2.249, 2.764, 18.213], [5.842, 9.129, 22.055], [7.595, 3.55, 23.857], [5.842, 1.157, 21.86], [5.84, 7.647, 23.433], [2.441, 0.07, 18.289], [7.837, 9.272, 18.408], [9.79, 8.306, 19.046], [4.091, 4.987, 22.326], [2.34, 9.126, 22.052], [7.547, 5.22, 20.182], [9.342, 1.152, 21.862], [0.621, 5.543, 20.066], [7.589, 6.353, 23.797], [4.69, 0.865, 14.98], [2.329, 1.471, 19.771], [4.169, 7.692, 20.112], [4.066, 5.145, 20.103], [4.09, 3.548, 23.859], [7.708, 3.98, 18.257], [3.925, 9.12, 18.693], [5.772, 6.397, 19.636], [9.524, 2.661, 18.023], [8.778, 3.967, 13.774], [8.602, 1.551, 16.599], [9.154, 7.986, 14.637], [2.012, 5.379, 15.929], [4.017, 2.508, 13.241], [0.245, 1.957, 12.757], [9.236, 1.468, 14.965], [4.264, 3.979, 14.252], [7.293, 5.793, 12.59], [5.126, 7.392, 17.844], [9.294, 5.251, 18.251], [5.031, 7.816, 16.115], [2.558, 5.06, 14.164], [9.2, 2.318, 13.437], [3.368, 6.766, 13.434], [0.444, 8.407, 14.688], [1.061, 6.842, 15.724], [6.44, 8.143, 15.148], [3.829, 3.968, 16.107], [5.439, 0.481, 16.555], [2.46, 5.31, 18.032], [8.071, 7.83, 17.064], [3.948, 6.774, 15.285]]}, "structure_after_r2SCAN": {"cell_angstrom": [10.5, 10.5, 29.0], "elements": "O Si O Si O O Si Si O Si O Si O O O O Si O O O O Si Si O O O Si O O O O O Si O O O O Si O O O O Si O O Si Si Si O O O Si O O Si O O O O O O Si Si O O O O O Si Si Si Si O Hf O O Hf O O O Hf Hf O O O Hf O Hf O Hf O O Hf O O O O Hf O O O O O Hf Hf O O Hf Hf O O Hf Hf O Hf O O Hf O O O O O O O O Hf O Hf O Hf O O O O O O Hf O O O Hf Hf Hf O O Ti O Ti O O O Ti O O O Ge O Ge Ti Ti O O O Ti O O O", "tags": "001110000111110001010111100110010101011101101011111100110110000000000011112222222112121111212222121111112121222222222121111222211122121211112111111111111111111111111111", "positions_angstrom": [[10.264, 2.8, 5.411], [2.263, 7.018, 6.956], [0.58, 3.977, 16.247], [7.943, 2.338, 10.694], [3.652, 8.627, 10.445], [3.798, 2.827, 8.2], [10.419, 5.594, 7.451], [8.931, 3.667, 5.92], [3.517, 6.931, 5.952], [4.71, 9.007, 11.628], [4.366, 1.146, 10.067], [3.931, 2.678, 9.777], [7.548, 5.655, 15.254], [4.456, 10.325, 12.518], [2.628, 7.058, 8.536], [5.298, 7.05, 7.776], [6.586, 6.3, 8.368], [-0.022, 9.633, 13.362], [7.691, 7.498, 8.433], [8.825, 6.444, 10.548], [1.378, 5.684, 6.772], [0.796, 0.319, 12.662], [7.786, 7.26, 15.394], [9.311, 2.239, 9.841], [0.864, 0.057, 11.046], [4.754, 1.205, 6.259], [3.985, 2.627, 6.596], [6.863, 1.49, 9.875], [2.191, 0.368, 13.499], [5.816, 10.239, 8.23], [1.142, 0.468, 6.041], [0.409, 9.206, 16.086], [9.658, 3.0, 8.481], [1.829, 7.636, 13.393], [2.437, 2.69, 6.048], [2.693, 3.355, 10.67], [10.167, 6.987, 8.227], [7.549, 5.518, 10.997], [4.916, 3.914, 10.267], [8.014, 1.677, 12.17], [7.506, 3.908, 5.134], [1.166, 8.044, 10.416], [5.764, 0.323, 9.74], [3.308, 9.922, 7.351], [5.986, 3.908, 14.188], [5.055, 7.336, 6.189], [0.512, 9.456, 9.912], [9.051, 7.496, 9.306], [6.377, 5.956, 9.948], [7.744, 3.932, 10.775], [9.445, 9.0, 9.779], [3.687, 4.622, 11.111], [1.452, 8.335, 6.447], [1.031, 9.946, 8.448], [2.614, 7.456, 10.07], [5.98, 9.56, 10.746], [5.306, 8.948, 5.965], [2.927, 6.079, 10.905], [4.269, 4.983, 12.57], [5.923, 6.235, 5.323], [10.247, 4.506, 8.633], [1.723, 9.815, 7.026], [6.281, 4.722, 5.895], [6.855, 5.044, 7.384], [4.933, 3.802, 5.967], [8.547, 2.899, 7.303], [9.44, 5.187, 6.23], [0.447, 2.175, 7.896], [0.943, 2.064, 6.326], [4.836, 10.209, 6.924], [3.724, 0.814, 13.518], [7.342, 4.74, 13.915], [7.258, 2.645, 16.465], [0.506, 9.241, 18.016], [0.395, 6.113, 23.674], [0.39, 8.555, 23.736], [9.144, 2.167, 23.313], [2.14, 6.162, 21.715], [3.89, 6.112, 23.672], [2.142, 0.915, 21.731], [2.14, 7.408, 23.304], [3.842, 3.536, 18.009], [4.646, 7.738, 12.624], [9.141, 8.887, 21.922], [5.68, 4.582, 18.111], [5.643, 2.167, 23.313], [3.844, 10.247, 20.124], [5.575, 1.017, 19.615], [7.169, 7.453, 19.53], [2.303, 6.216, 19.608], [5.638, 6.166, 21.715], [4.146, 9.187, 16.441], [0.394, 4.75, 22.197], [2.141, 3.633, 21.916], [7.392, 8.555, 23.738], [0.392, 3.312, 23.732], [7.542, -0.224, 20.084], [9.141, 7.411, 23.306], [4.954, 1.669, 17.624], [5.647, 9.807, 18.413], [1.901, 7.816, 18.479], [7.107, -0.082, 16.509], [3.975, 2.275, 19.799], [8.965, 6.328, 19.619], [3.892, 10.002, 22.214], [0.377, -0.156, 20.006], [9.144, 6.163, 21.719], [0.422, 3.799, 18.196], [7.393, 10.003, 22.216], [5.643, 3.638, 21.918], [7.393, 0.87, 23.69], [2.142, 2.165, 23.314], [0.392, 10.002, 22.214], [9.145, 3.633, 21.914], [7.395, 4.749, 22.195], [0.395, 0.868, 23.69], [3.89, 8.553, 23.734], [9.232, 1.191, 19.655], [3.893, 0.867, 23.689], [7.271, 2.223, 19.432], [0.354, 2.425, 19.911], [9.19, -0.031, 17.949], [2.066, 2.542, 18.094], [5.643, 8.891, 21.926], [7.395, 3.312, 23.728], [5.642, 0.919, 21.731], [5.641, 7.409, 23.304], [2.242, -0.16, 18.158], [7.65, 9.048, 18.305], [9.607, 8.075, 18.967], [3.891, 4.749, 22.197], [2.141, 8.888, 21.923], [7.36, 4.975, 20.058], [9.143, 0.914, 21.733], [0.424, 5.303, 19.937], [7.39, 6.115, 23.668], [4.56, 0.769, 14.93], [2.134, 1.24, 19.641], [3.974, 7.455, 19.967], [3.865, 4.911, 19.973], [3.891, 3.31, 23.73], [7.516, 3.744, 18.113], [3.73, 8.893, 18.559], [5.583, 6.164, 19.504], [9.333, 2.436, 17.893], [8.696, 3.837, 13.784], [8.42, 1.305, 16.49], [9.016, 7.7, 14.475], [1.838, 5.184, 15.788], [3.804, 2.391, 13.184], [0.204, 1.843, 12.818], [9.081, 1.254, 14.872], [4.138, 3.853, 14.172], [7.24, 5.688, 12.581], [4.972, 7.179, 17.713], [9.093, 5.018, 18.11], [4.913, 7.626, 15.991], [2.416, 4.91, 14.037], [9.128, 2.204, 13.406], [3.256, 6.662, 13.316], [0.279, 8.223, 14.553], [0.926, 6.662, 15.631], [6.326, 7.965, 15.041], [3.68, 3.801, 16.008], [5.29, 0.282, 16.472], [2.272, 5.091, 17.908], [7.975, 7.655, 16.942], [3.841, 6.578, 15.16]]}, "run_times": ["melt and quench of 2 cells with the learned potential PET-MAD, 64 runs (168 atoms): 2,078 to 5,121 s each on 4 vCPUs (AMD EPYC, Intel Xeon).", "r²SCAN relaxation, 128 runs (168 atoms): 101 to 669 s each on 16 vCPUs (AMD EPYC, Intel Xeon).", "HSE06 single point, 4 runs (168 atoms): 376 to 597 s each on 16 vCPUs (AMD EPYC)."]}